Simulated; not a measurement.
{"formula": "KH4F5", "space_group": "I4_1/a", "property": "point defect", "of": {"defect": "O on F's site", "site": ["F", "4b", 0, 0.25, 0.625]}, "method": {"name": "r²SCAN supercell at one k-point, searched from several starting structures in PBEsol, corrected for its size, and set against HSE06's band edges", "program": "VASP 6.6.1, with our DFT code for the band edges and the permittivity, and pydefect 0.10.1 for the correction", "known_error": "Twenty-four acceptors' levels were 0.26 eV from measured ones on average, and mostly too deep; formation energies were 0.5 eV off for Schottky and Frenkel pairs, nearly all in halides, and a like calculation of neutral oxygen vacancies was 0.8 eV off."}, "notes": ["Each charge's spin was chosen at a k-point that splits degenerate levels, and in PBEsol unless another came close there, so a higher one may be the true one. Only the nearest neighbours are listed, so longer bonds may be left out.", "The remaining notes are on the crystal's structure and ground state.", "The gap of a halide in r²SCAN is typically 25 to 35% too narrow, by our tests."], "caution": "Some of these results are doubtful; see the notes after them.", "values": {"stable_charges": null, "transition_levels": null, "formation_energy_with_fermi_level_at_valence_band_top_eV": null, "formation_energy_with_fermi_level_in_mid_gap_eV": null}, "structure": {"origin_choice": 2, "cell": {"a": 6.215, "c": 12.791}, "sites": [["K", "4a", 0, 0.25, 0.125], ["H", "16f", 0.1218, 0.0961, 0.6885], ["F", "4b", 0, 0.25, 0.625], ["F", "16f", 0.2045, 0.4927, 0.2714]], "relaxed_in": "r²SCAN", "starting_structure": "a measured one from the Crystallography Open Database"}, "ground_state": {"method": "r²SCAN", "program": "our DFT code", "energy_above_hull_meV_per_atom": 0, "magnetic_order": "none"}, "notes_on_the_results": {"notes": ["Charges from +3 to −1 were calculated, in a supercell of 100 atoms whose images lie 11.7 Å apart. There, at one mean-value k-point, away from Γ, VASP relaxed 16 defect structures with PBEsol, and then, with r²SCAN, the best at each charge that the defect held. A relaxation stops, often at its first step in the second functional, once it is predicted to gain under 4 meV more in the first or 8 meV in the second, and that gain is counted. One that runs out of steps may have up to 50 meV left. The size correction (after Kumagai and Oba) uses a static permittivity of 3.5 to 3.9 by axis. Of two sites it is on the one that is lowest at a charge of −1, by 0.20 eV in PBEsol. Its other charges were started only there, and on another site its levels may differ.", "The band edges are HSE06's, by our DFT code, 9.9 eV apart. Aligned by the mean electrostatic potential, HSE06's valence-band top lies 1.17 eV below r²SCAN's, and its conduction-band bottom 0.29 eV above r²SCAN's, whose gap is 8.48 eV with the supercell's settings. Unless it is said below, a deep level stays put while those edges move, so its depth changes by that edge's shift.", "The defect's levels aren't settled, since at a charge of +2 and +1 a run didn't finish or didn't settle, and at a charge of +3 the whole cell rearranged. Started from the same rearrangement, the perfect supercell gains nothing that matters in PBEsol, so the rearrangement is the defect's own, and reaches too far for this cell.", "The study goes on without counting those runs of the defect, so none of the numbers below is settled. That leaves no calculated state at a charge of +3, though one there may be stable. It may lie far lower, so any formation energy below may be far too high, and any charge beyond those that were calculated is a guess. As the Fermi level rises through the gap, the defect's charge goes from +2 to +1, then 0, then −1. (+2/+1) lies 2.13 eV above the valence-band top and 7.81 eV below the conduction-band bottom. (+1/0) lies 3.03 eV above the valence-band top and 6.92 eV below the conduction-band bottom. (0/−1) lies 3.46 eV above the valence-band top and 6.48 eV below the conduction-band bottom. A missing state could only deepen the acceptor level.", "At a charge of −1, it has 4 H at 1.00 to 1.26 Å, where F had 4 H at 1.47 Å, and lies 0.3 Å off the site, and one H atom has moved 1.2 Å towards the defect's site. At a charge of 0, with one unpaired electron and 87% of the atoms' spin on one O, it has 4 H at 1.23 to 1.61 Å, where F had 4 H at 1.47 Å, and one H atom has moved 1.0 Å towards the defect's site. At a charge of +1, with two unpaired electrons and 89% of the atoms' spin on one O, it has 1 H at 1.61 Å, where F had 4 H at 1.47 Å (of which 3 H are now 2.70 to 3.00 Å away), and lies 1.5 Å off the site, and 2 H atoms have moved 1.2 to 1.5 Å off their sites. At a charge of +2, with one unpaired electron and 79% of the atoms' spin on one O, it has 1 F at 1.39 Å, where F had 4 H at 1.47 Å (of which 4 H are now 1.80 to 3.05 Å away), and lies 1.6 Å off the site, and one H atom has moved 2.2 Å off its site.", "Formation energy, not settled: 1.49 eV with the Fermi level in mid-gap (−2.17 eV at the valence-band top and −3.48 eV at the conduction-band bottom), under the conditions of growth that favour the defect most, with chemical potentials, counted from the elements at 0 K, of −1.10 eV for O and −2.26 eV for F, in equilibrium with O₂ gas at 1000 K and 1 bar, solid KH₃F₄ from the Materials Project and solid (H₃O)F from the Materials Project. Where the energy is below zero, the defect would form until it had moved the Fermi level.", "At a charge of 0 the defect can capture an electron from the conduction-band bottom, which frees 6.48 eV. Its luminescence isn't settled, since its levels aren't, so these numbers are only for information. The atoms then move, by 4.5 amu^½ Å in mass-weighted distance, and give 3.19 eV to phonons, so the emission peaks at 3.30 eV. Of that relaxation, 0.71 eV is the correction for the cell's size, mostly for the ions' polarisation beyond it. The motion and its forces are only those within the cell. By the forces that set off that motion, the phonons' mean energy is 207 meV, and so the Huang–Rhys factor is 15. That makes the band 1.91 eV wide at half its height in the cold, and 1.91 eV at 300 K. The two states' parabolas cross 0.85 eV up, which is the classical barrier to capture without light. Any error in HSE06's gap passes into these energies.", "At a charge of +3, +2 and +1 at least one starting structure didn't settle, or rearranged the whole cell, and is left out.", "These further numbers aren't settled. A state at a charge of +3 isn't counted, since the whole cell rearranged. If it is counted, then by r²SCAN's own states, at +3, +2, +1, 0 and −1, (+3/+2) lies 1.26 eV above the valence-band top.", "The remaining notes are on the crystal's structure and ground state.", "Its volume ends 8% smaller than in the measured structure from which it began, which is beyond the usual error."]}, "run_times": {"this_property": ["Our DFT code, r²SCAN single point, 2 runs (20 atoms): 7 s (36 k-points) and 15 s (144 k-points) on 4 vCPUs (AMD EPYC).", "Our DFT code, HSE06 single point with band energies (20 atoms, 3×3×3 k-mesh, bands at 1 k-point): 23 s on 16 vCPUs (AMD EPYC).", "Our DFT code, r²SCAN single point with band energies (20 atoms, 75 k-points, bands at 4 k-points): 7 s on 4 vCPUs (AMD EPYC).", "Our DFT code, r²SCAN DFPT Γ-point phonons, permittivity and Born charges with their ground state (20 atoms, 36 k-points, further k-points of its own for the field's response): 20 s on 16 vCPUs (AMD EPYC).", "pydefect, finite-size charge corrections, 17 runs: 2 to 4 s each on 4 vCPUs, summing to 48 s.", "Its runs, timed or not, include those on the perfect crystal, and any on an element, but not those behind its hull of competing phases."]}}